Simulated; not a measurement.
{"formula": "Ag2GaBS4", "space_group": "I-4", "property": "point defect", "of": {"defect": "Si on Ga's site"}, "method": {"name": "HSE06 supercell at one k-point, with the atoms held where r²SCAN left them after a search in PBEsol, and corrected for its size", "program": "VASP 6.6.1, with our DFT code for the band gap and the permittivities, and pydefect 0.10.1 for the correction", "known_error": "Twenty donors' levels were 0.13 eV from measured ones on average, but the eight deeper than 0.1 eV were 0.3 off and the worst 1.2."}, "notes": ["Charges from +1 to −1 were calculated, in a supercell of 48 atoms whose images lie 10.1 Å apart. There, at one mean-value k-point, away from Γ, VASP relaxed ten defect structures with PBEsol, and then, with r²SCAN, the best at each charge that the defect held. A relaxation stops, often at its first step in the second functional, once it is predicted to gain under 4 meV more in the first or 8 meV in the second, and that gain is counted. One that runs out of steps may have up to 50 meV left. The size correction (after Kumagai and Oba) uses a static permittivity of 9.0 to 9.5 by axis.", "Only the nearest neighbours are listed, so longer bonds may be left out.", "The remaining notes are on the crystal's structure and ground state.", "r²SCAN puts Cu's and Ag's filled d levels too high, so such a compound's gap is typically 0.6 to 1.1 eV too narrow, and can close."], "caution": "Some of these results are doubtful; see the notes after them.", "structure": {"cell": {"a": 5.611, "c": 9.543}, "sites": [["Ag", "2a", 0, 0, 0], ["Ag", "2c", 0, 0.5, 0.25], ["Ga", "2b", 0, 0, 0.5], ["B", "2d", 0, 0.5, 0.75], ["S", "8g", 0.1853, 0.2802, 0.637]], "relaxed_in": "r²SCAN", "starting_structure": "a calculated one from the Alexandria database"}, "values": {"host_band_gap_eV": 2.82, "stable_charges": [1, -1], "transition_levels": [{"charges": "+1/-1", "above_valence_band_eV": 2.1, "below_conduction_band_eV": 0.72}]}, "ground_state": {"method": "r²SCAN", "program": "our DFT code", "energy_above_hull_meV_per_atom": 20, "magnetic_order": "none"}, "notes_on_the_results": {"notes": ["VASP then ran HSE06 on three of the defect's structures and on the perfect cell, with the atoms held. Those are the states that were stable in r²SCAN or might become so, and the hybrid hasn't tested any other charge. The valence-band top is the perfect cell's highest level, moved by r²SCAN's step from its k-point to the true top, and the gap of 2.8 eV is HSE06's by our DFT code.", "As the Fermi level rises through the gap, the defect's charge goes from +1 to −1. (+1/−1) lies 2.10 eV above the valence-band top and 0.72 eV below the conduction-band bottom. It takes more than one electron at once (negative U), and there the charge 0 lies 0.48 eV higher.", "Counting from the valence-band top, the study from r²SCAN's energies, in the same gap, has (+1/−1) at 2.04 eV.", "At a charge of +1, it has 4 S at 2.16 Å, where Ga had 4 S at 2.29 Å. At a charge of −1, it has 3 S at 2.18 to 2.29 Å and 1 Ag at 2.41 Å, where Ga had 4 S at 2.29 Å (of which 1 S is now 3.70 Å away), and lies 1.5 Å off the site, and one S atom has moved 0.8 Å off its site.", "HSE06 often makes so wide a gap too narrow, by a few tenths of an eV or, in the widest, by over 2 eV, so levels may lie further from one edge or both than is given, and one just inside the true gap may be missed."]}, "run_times": {"this_property": ["Our DFT code, r²SCAN single point (8 atoms, 4×4×4 k-mesh): 8 s on 4 vCPUs (AMD EPYC).", "Our DFT code, HSE06 single point with band energies (8 atoms, 4×4×4 k-mesh, bands at 1 k-point): 25 s on 16 vCPUs (AMD EPYC).", "Our DFT code, r²SCAN single point with band energies (8 atoms, 5×5×5 k-mesh, bands at 4 k-points): 7 s on 4 vCPUs (AMD EPYC).", "Our DFT code, r²SCAN DFPT Γ-point phonons, permittivity and Born charges with their ground state (8 atoms, 5×5×5 k-mesh, further k-points of its own for the field's response): 21 s on 16 vCPUs (AMD EPYC).", "pydefect, finite-size charge corrections, 18 runs: 2 to 3 s each on 4 vCPUs, summing to 37 s.", "Its runs, timed or not, include those on the perfect crystal, and the semilocal search for the defect's structures."]}}